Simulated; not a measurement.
{"formula": "Ag2VF7", "space_group": "C2/c", "property": "Bader charges", "method": {"name": "r²SCAN, with Bader's analysis of the density", "program": "our DFT code", "known_error": "In our tests on over 100 crystals, our DFT code's and VASP's mean charges of an element differed by 0.01 e in the median, and by about 0.3 e at most, in perchlorates, where our DFT code's match a calculation with all the electrons."}, "notes": ["Sites are numbered by element in the order of the structure's list, and are given only where an element's atoms differ by 0.05 e or more.", "A Bader charge is not an oxidation state: in a salt it's usually smaller, and in an alloy it also counts how the atoms share the space.", "Our own script averages the atoms' charges, and gives any maximum of the density on a bond between two like atoms of a non-metal or metalloid to those atoms.", "The remaining notes are on the crystal's structure and ground state.", "r²SCAN puts Cu's and Ag's filled d levels too high, so such a compound's gap is typically 1 to 2 eV too narrow, and can close."], "structure": {"cell": {"a": 11.578, "b": 7.918, "c": 7.914, "beta": 129.83}, "sites": [["Ag", "8f", 0.2009, 0.1248, 0.3415], ["V", "4e", 0, 0.7357, 0.25], ["F", "4e", 0, 0.2479, 0.25], ["F", "8f", 0.1032, 0.0974, 0.9542], ["F", "8f", 0.1044, 0.4192, 0.9598], ["F", "8f", 0.1351, 0.2516, 0.7105]], "relaxed_in": "r²SCAN", "starting_structure": "a calculated one from the Alexandria database"}, "values": {"mean_charges_e": {"Ag": 0.87, "V": 2.58, "F": -0.62}, "charges_of_unlike_sites_e": {"F1": -0.69, "F2": -0.63, "F3": -0.58, "F4": -0.6}, "mean_basin_volumes_Å3": {"Ag": 19.2, "V": 5.8, "F": 13.5}}, "ground_state": {"method": "r²SCAN", "program": "our DFT code", "energy_above_hull_meV_per_atom": 56, "magnetic_order": "none"}, "run_times": {"this_property": ["Our DFT code, r²SCAN single point with Bader charges (20 atoms, 144 k-points): 14 s on 16 vCPUs (AMD EPYC)."]}}